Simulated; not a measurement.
{"formula": "V2B3", "space_group": "Cmcm", "property": "dilute substitutional solute", "of": {"solute": "Al"}, "method": {"name": "r²SCAN supercell, relaxed in a fixed cell and corrected for its strain", "program": "dft", "known_error": "In pure non-magnetic metals, plain r²SCAN missed 22 measured heats of solution by 0.13 eV on average and up to 0.5, 32 changes of volume by 0.6 Å³ and up to 3.8, with transition metals' the worst, and 18 bindings with a vacancy by 0.07 eV and up to 0.2, and all three heats at saturation were 0.3 to 0.7 eV too high; no compound was checked."}, "notes": ["One atom of Al took the place of one of V or B in a supercell of 100 atoms that repeats every 9.4 Å, and the atoms were relaxed in the fixed cell. Each of five unlike sites was calculated.", "An element's sites are numbered in the order in which the structure lists them."], "structure": {"cell": {"a": 3.022, "b": 18.337, "c": 2.97}, "sites": [["V", "4c", 0, 0.0706, 0.25], ["V", "4c", 0, 0.7949, 0.25], ["B", "4c", 0, 0.3823, 0.25], ["B", "4c", 0, 0.4764, 0.25], ["B", "4c", 0, 0.669, 0.25]], "relaxed_in": "r²SCAN", "starting_structure": "a measured one from the Crystallography Open Database"}, "values": {"replaces": "V", "site": ["V", "4c", 0, 0.7949, 0.25], "heat_of_solution_from_its_element_eV": 0.52, "chemical_potential_of_the_replaced_atom_for_that_heat_from_its_element_eV": -1.53, "heat_of_solution_at_saturation_eV": 0.52, "change_of_volume_Å3_per_solute_atom": 0.9}, "ground_state": {"method": "r²SCAN", "program": "dft", "energy_above_hull_meV_per_atom": 2, "magnetic_order": "none"}, "notes_on_the_results": {"notes": ["Its heat of solution on V2 is 0.52 eV, counted from fcc Al (space group Fm-3m). That is for the growth of the host that favours the solute most, with a chemical potential, counted from the element at 0 K, of −1.53 eV for V, in equilibrium with solid VB₂ from the Materials Project and solid V₃B₄ from our own calculations. The heat would be 1.08 eV on V1, 3.62 eV on B3, 4.35 eV on B1 and 4.41 eV on B2, in the growth that favours each. None of the compounds of Al that were calculated would form first in that growth, so the heat at saturation is the same. The higher the heat at saturation, the less dissolves.", "With the Al on V2, relaxing moves the nearest atoms: 7 B by 0.02 Å outwards. The Al ends 0.07 Å off the site, and as nearest neighbours has 7 B at 2.27 Å and 4 V at 2.66 Å. By the cell's stress and the host's bulk modulus, each atom of Al would swell the crystal by 0.9 Å³, or 11% of a mean atom's volume. This state has no moments, and no run started with one on the solute.", "On V1 the Al would change the volume by +1.1 Å³, and has 12 B at 2.29 to 2.33 Å. On B3 it would change the volume by +10.1 Å³, and has 2 B at 1.97 Å and 5 V at 2.32 Å. On B1 it would change the volume by +10.6 Å³, and has 3 B at 1.92 to 1.96 Å and 2 V at 2.30 Å. On B2 it would change the volume by +10.9 Å³, and has 3 B at 1.92 Å.", "No site between the atoms was calculated. Each cell was relaxed again after the Al had been pushed 0.3 Å off its place, so that no symmetry could hold it. That gained no more than 0.02 eV. A lower form may still have been missed. Zero-point motion and the entropy of vibrations are left out."]}, "run_times": {"this_property": ["Choice of a supercell: 3 s on 16 vCPUs (AMD EPYC).", "r²SCAN single point, 13 runs: from 25 s (10 atoms, 1,800 k-points) to 5.4 min (100 atoms, 180 k-points) on 16 vCPUs (AMD EPYC), summing to 32 min.", "r²SCAN relaxation in a fixed cell, 15 runs (100 atoms, 18 k-points): from 45 s (4 steps) to 85 s (6 steps) on 16 vCPUs (AMD EPYC), summing to 16 min.", "Together these used 13 vCPU-hours.", "Its runs, timed or not, include those on the perfect crystal, but not any shared ones behind its elements' energies and its competing phases."]}}